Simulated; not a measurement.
{"formula": "In2Ga9Al", "space_group": "P4/mmm", "property": "optical response and colour of a metal", "method": {"name": "r²SCAN", "program": "dft", "known_error": "In our tests on 21 metals, its reflectance near 633 nm missed the measured one by 4 percentage points in the median, but by 19 to 28 in copper, TiN and AuAl₂, and in an earlier test by 38 in VN."}, "notes": ["The spectrum is that of independent particles, without local fields or spin–orbit coupling. The free electrons' damping isn't calculated, but taken as 0.1 eV. The transitions between bands are smeared by 0.1 eV, and their lifetimes, which would smooth peaks and dips, are left out.", "A reflectance is a flat surface's at normal incidence, and the colour is that of its mirror reflection in daylight. They and ε are means over polarisations. The film is free-standing and has that mean ε, and the sunlight is AM1.5G. The sphere is far smaller than the wavelength, and a value for a range is a mean over photon energy.", "The lowest plasmon is taken as the first energy at which ε₁ rises through zero with an ε₂ under 2, or under 5 if that zero is sharp. The strongest peak of energy loss can lie far higher. Over 8 eV ε₁ often grazes zero, so the plasmon can be many eV wide, and another zero could have counted. Its energy hasn't been tested against measurement."], "caution": "The crystal's structure or ground state is in some doubt; see the notes after the results.", "values": {"unscreened_plasma_energy_of_free_electrons_eV": 8.32, "least_unscreened_plasma_energy_over_polarisations_eV": 5.7, "polarisation_of_plasmon_and_onset": "across c", "lowest_plasmon_eV": 13.19, "interband_onset_eV": null, "reflectance_percent": {"450 nm": 89, "550 nm": 89, "633 nm": 89, "650 nm": 88}, "permittivity_at_633_nm": {"ε1": -51, "ε2": 26}, "interband_ε2": {"0.5 eV": 259, "0.75 eV": 150, "1 eV": 88, "1.25 eV": 62, "1.5 eV": 42, "2 eV": 23, "3 eV": 6.8, "5 eV": 1.5}, "plasmonic_quality_−ε1/ε2_at_633_nm": 2.0, "colour_CIELAB": {"L*": 96, "a*": 0, "b*": 0, "C*": 0}, "sunlight_absorbed_by_an_opaque_piece_percent": 11, "daylight_through_a_10_nm_film_percent": 9, "width_of_hyperbolic_range_eV": 0.0, "absorption_of_a_small_sphere_in_water_um2_per_um3": {"400 to 700 nm": 3.2, "700 to 1350 nm": 0.86}, "mean_interband_ε2_from_800_to_2500_nm": 107}, "structure": {"cell": {"a": 3.852, "c": 15.787}, "sites": [["In", "2g", 0, 0, 0.3505], ["Ga", "1c", 0.5, 0.5, 0], ["Ga", "2e", 0, 0.5, 0.5], ["Ga", "2h", 0.5, 0.5, 0.2706], ["Ga", "4i", 0, 0.5, 0.1408], ["Al", "1a", 0, 0, 0]], "relaxed_in": "r²SCAN", "starting_structure": "a calculated one from the Alexandria database"}, "ground_state": {"method": "r²SCAN", "program": "dft", "energy_above_hull_meV_per_atom": 112, "magnetic_order": "none"}, "notes_on_the_results": {"notes": ["The free electrons' plasma energy is 8.32 eV (9.4 across c and 5.7 along c). The plasmon is given for light polarised across c, where the crystal conducts best. With the transitions between bands, the lowest plasmon lies at 13.19 eV, where that polarisation's ε₁ rises through zero and ε₂, with the free electrons' part, is 0.09.", "For light polarised across c, the ε₂ of the transitions between bands is already over 1 at 0.3 eV, the lowest energy that is looked at, so no onset is given. A clear window, in which it stays under 1 just above the plasmon, is looked for only where the plasmon lies under 5 eV.", "The absorption of a small sphere of it in water has no strong, clear peak between 0.5 and 5 eV, but rises to 41 μm² per μm³ by 5 eV. The sphere's plasmon needs ε₁ near −3.5 and a small ε₂.", "The remaining notes are on the crystal's structure and ground state.", "The crystal's relaxation moved far from the starting structure."]}, "run_times": {"this_property": ["r²SCAN single point with independent-particle optics (12 atoms, 256 k-points, 128-point k-mesh for the optics, 147 bands, k·p interpolation between the k-points): 2.1 min on 4 vCPUs (AMD EPYC)."]}}